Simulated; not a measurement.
{"material": "amorphous SiO₂/largely crystalline HfO₂ with an oxide layer of 50% Ge and 50% La", "family": "dipole layers between amorphous silica and largely crystalline hafnia", "design": {"dopant": "Ge", "codopant": "La", "share": 50}, "added_cations_1e14_per_cm2": {"Ge": 3.63, "La": 3.63}, "method": "Learned potentials made this structure. NEP89 quenched the two films, and PET-MAD relaxed them, and then, with every mass set to 25 u, melted the middle of the stack at 5000 K, held it at 3200 K for 4.5 ps, cooled it to 1400 K in 9 ps and then to 100 K, and relaxed it. r²SCAN at 500 eV (PAW, Γ point, dipole correction) then relaxed it for up to 12 steps, towards 0.12 eV/Å. Atoms tagged 0 stayed where the potentials put them, and those tagged 2 moved as one body. The undoped stacks' and crystalline oxides' values were calculated beforehand in the DFT code, with the same PAW files. A threshold shift is the vacuum step of a blank, which is the same stack with a layer of HfO₂, less this stack's.", "check_against_measurements": "This method missed its check: for six elements, differences between mean shifts were 0.32 V off, where 0.25 was allowed and predicting no change gives 0.44. That supports a large change's direction, and not its size. The other quantities are unchecked. No measured shift was compared for Ge.", "limits": "There is no silicon channel, gate metal or fixed charge, and the layer was put at the interface by hand. The potentials have no explicit long-range electrostatics. PET-MAD's energies favour large dipoles more than r²SCAN's do, so it probably exaggerates differences between layers. The slab's free faces can set its gap. The melt's height is fixed by an assumed volume for each oxide, which the added thickness mostly repeats.", "note": "This is one small glass. Its step scatters from glass to glass by 0.6 to 1.2 V, depending on the layer, so only the mean of many is a prediction. A state's shares are as the DFT code divides it among the atoms, and another division would give other shares.", "zero_of_the_shifts": "The blank only adds HfO₂ to HfO₂, which should shift nothing, yet its vacuum step lies 0.26 ± 0.05 V from that of the stack with no layer, for an unknown cause. So the zero of these shifts is unsure by about that much, and those from the blank were mostly more negative than the measured ones.", "threshold_shift_of_all_cells_V": {"mean": -0.325, "standard_error": 0.071, "cells": 128, "mean_from_the_stack_with_no_layer": -0.06}, "r2SCAN": {"vacuum_step_hafnia_less_silica_eV": -1.418, "slab_gap_eV": 3.861, "highest_filled_state_shares": {"O": 0.94, "Si": 0.0, "Hf": 0.06, "Ge": 0.0, "La": 0.0}, "lowest_empty_state_shares": {"O": 0.58, "Si": 0.03, "Hf": 0.07, "Ge": 0.27, "La": 0.05}, "threshold_shift_V": -0.082, "largest_force_left_eV_per_angstrom": 0.082, "dopants": {"Ge": {"effective_coordination_number": 4.15, "oxygen_bond_angstrom": 1.777, "share_of_its_oxygens_on_Si": 0.53, "share_of_its_oxygens_on_Hf": 0.27}, "La": {"effective_coordination_number": 5.4, "oxygen_bond_angstrom": 2.425, "share_of_its_oxygens_on_Si": 0.52, "share_of_its_oxygens_on_Hf": 0.57}}, "Si_O_Si_bridges": 39, "oxygens_on_one_Si": 18, "O_O_bonds": 0}, "structure_from_the_learned_potentials": {"cell_angstrom": [10.5, 10.5, 29.0], "elements": "O Si O O O O Si O O O Si O O O Si O O Si O Si O Si O O O Si O Si Si O Si Si O O O O Si O O O O O Si O O O O O Si Si Si Si O O O O O O O O Si O O Si Si Si O O Si O Si O O Hf O Hf Hf Hf Hf O Hf O Hf Hf O O Hf O Hf O Hf O Hf O O Hf O O O Hf O Hf O O O O O O O O O O Hf O O O O O O O O O O O Hf Hf Hf O Hf O O Hf O O O O Hf O Hf O Hf O O O O Ge O O Ge La O O Ge O La O O Ge O O O O O La O La", "tags": "0101000010011010010001010111010000100011110111101101010110111110100100111122112212211212121122221111122122211221212221111222122111121211122221211111111111111111111111", "positions_angstrom": [[2.121, 7.28, 5.066], [6.533, 8.524, 9.811], [10.264, 1.556, 7.801], [6.815, 2.338, 17.923], [2.691, 8.242, 7.556], [8.355, 8.876, 6.621], [4.831, 10.38, 5.95], [0.05, 10.174, 5.84], [2.928, 2.078, 11.896], [6.27, 8.581, 8.188], [0.687, 0.964, 6.577], [1.018, 9.129, 13.933], [1.508, 2.616, 9.672], [10.127, 7.461, 5.437], [0.808, 7.842, 12.94], [0.096, 8.623, 7.853], [5.405, 4.219, 6.216], [5.068, 5.9, 10.009], [1.073, 3.748, 7.406], [0.381, 2.865, 8.56], [3.674, 9.359, 5.371], [10.049, 4.529, 10.672], [3.021, 3.514, 5.543], [8.298, 1.003, 11.243], [0.8, 4.905, 5.082], [5.987, 4.636, 12.658], [5.193, 5.757, 13.529], [3.472, 3.056, 13.052], [0.868, 6.426, 5.65], [5.891, 4.967, 11.038], [1.425, 3.586, 5.831], [3.498, 0.993, 8.172], [4.831, 1.484, 5.476], [4.603, 10.494, 7.542], [6.388, 9.849, 10.758], [6.742, 6.724, 6.459], [9.913, 8.779, 6.391], [4.023, 2.496, 7.774], [3.13, 0.682, 9.732], [1.034, 5.11, 10.79], [7.868, 0.578, 16.36], [6.171, 8.412, 14.962], [6.857, 8.356, 6.703], [3.489, 5.764, 10.327], [2.078, 7.181, 12.162], [9.736, 3.76, 9.284], [8.037, 7.986, 10.182], [1.055, 6.288, 7.268], [2.069, 6.33, 10.768], [7.416, 3.786, 17.365], [1.317, 7.613, 8.158], [8.75, 7.242, 11.422], [0.813, 2.128, 5.428], [4.534, 6.175, 16.202], [2.126, 0.716, 7.32], [0.71, 0.808, 11.306], [3.342, 2.35, 14.515], [6.137, 9.443, 5.707], [6.135, 0.821, 13.05], [1.473, 7.396, 9.714], [2.077, 1.502, 10.686], [0.225, 6.621, 13.914], [7.791, 7.04, 12.758], [5.452, 5.758, 6.829], [7.116, 0.131, 12.016], [3.242, 7.932, 6.038], [4.287, 6.706, 6.222], [5.445, 7.446, 10.316], [4.372, 2.923, 6.231], [5.309, 5.519, 8.436], [10.145, 7.1, 15.376], [7.476, 4.273, 13.121], [2.228, 4.707, 15.717], [3.4, 5.777, 14.443], [2.557, 3.316, 21.913], [4.307, 4.73, 22.399], [4.483, 5.824, 18.425], [9.337, 3.174, 19.826], [4.307, 9.978, 22.412], [6.061, 5.842, 22.118], [6.109, 8.479, 19.746], [9.556, 3.312, 21.917], [0.807, 4.728, 22.399], [2.612, 8.106, 19.844], [0.804, 4.02, 20.002], [2.557, 0.59, 22.116], [9.417, 8.308, 19.848], [4.306, 8.604, 23.884], [0.79, 0.092, 18.44], [7.803, 3.355, 23.871], [4.129, 0.372, 18.42], [9.556, 1.696, 13.631], [9.558, 2.062, 23.501], [2.556, 8.564, 21.929], [4.303, 3.358, 23.87], [0.808, 9.976, 22.412], [1.402, 10.294, 16.343], [7.777, 7.296, 19.638], [4.288, 9.663, 20.286], [2.431, 2.772, 16.302], [0.741, 9.788, 20.282], [7.809, 4.728, 22.402], [0.806, 6.162, 23.93], [7.834, 9.769, 20.247], [4.308, 0.919, 23.929], [6.054, 3.318, 21.915], [6.054, 8.566, 21.929], [7.729, 1.88, 20.111], [7.779, 4.414, 20.363], [0.808, 0.918, 23.93], [0.81, 3.357, 23.869], [3.877, 9.209, 16.306], [2.557, 7.309, 23.508], [4.373, 4.474, 20.197], [7.812, 6.162, 23.932], [9.557, 0.585, 22.121], [6.059, 0.59, 22.118], [8.894, 4.056, 18.011], [4.484, 1.924, 19.721], [6.033, 10.136, 18.39], [9.505, 9.515, 18.151], [9.558, 5.84, 22.114], [9.555, 8.562, 21.927], [4.307, 6.163, 23.928], [6.161, 3.195, 19.827], [7.806, 9.976, 22.414], [6.057, 2.066, 23.499], [0.615, 7.207, 19.637], [2.761, 3.133, 19.774], [9.841, 1.518, 18.724], [2.734, 4.475, 13.031], [2.558, 2.067, 23.498], [4.486, 7.118, 20.03], [2.556, 5.842, 22.114], [2.733, 6.775, 18.272], [4.189, 1.566, 16.807], [7.913, 0.547, 18.459], [7.807, 0.917, 23.934], [9.559, 7.308, 23.508], [0.807, 8.604, 23.884], [6.059, 7.311, 23.51], [0.545, 2.426, 15.992], [7.802, 8.602, 23.885], [6.215, 4.64, 18.144], [8.02, 9.662, 13.058], [7.591, 8.251, 13.994], [2.567, 9.522, 18.472], [2.978, 4.122, 18.052], [5.051, 7.874, 16.224], [9.824, 0.237, 15.294], [8.962, 8.218, 15.133], [9.63, 5.78, 16.082], [9.765, 1.634, 11.92], [9.035, 5.733, 10.937], [5.941, 1.669, 15.173], [7.388, 3.664, 15.772], [9.946, 3.406, 11.843], [2.148, 8.853, 15.59], [5.088, 3.265, 12.925], [0.852, 7.702, 16.295], [2.97, 7.671, 14.568], [5.652, 7.587, 17.862], [2.15, 1.638, 18.54], [9.309, 4.026, 14.367], [10.102, 8.047, 11.86], [0.836, 5.551, 17.856]]}, "structure_after_r2SCAN": {"cell_angstrom": [10.5, 10.5, 29.0], "elements": "O Si O O O O Si O O O Si O O O Si O O Si O Si O Si O O O Si O Si Si O Si Si O O O O Si O O O O O Si O O O O O Si Si Si Si O O O O O O O O Si O O Si Si Si O O Si O Si O O Hf O Hf Hf Hf Hf O Hf O Hf Hf O O Hf O Hf O Hf O Hf O O Hf O O O Hf O Hf O O O O O O O O O O Hf O O O O O O O O O O O Hf Hf Hf O Hf O O Hf O O O O Hf O Hf O Hf O O O O Ge O O Ge La O O Ge O La O O Ge O O O O O La O La", "tags": "0101000010011010010001010111010000100011110111101101010110111110100100111122112212211212121122221111122122211221212221111222122111121211122221211111111111111111111111", "positions_angstrom": [[2.121, 7.28, 5.066], [6.382, 8.424, 9.818], [10.264, 1.556, 7.801], [6.766, 1.718, 17.841], [2.691, 8.242, 7.556], [8.355, 8.876, 6.621], [4.831, 10.38, 5.95], [0.05, 10.174, 5.84], [2.501, 1.581, 12.076], [6.27, 8.581, 8.188], [0.687, 0.964, 6.577], [0.916, 8.7, 13.995], [1.467, 2.568, 9.713], [10.127, 7.461, 5.437], [0.635, 7.483, 12.943], [0.096, 8.623, 7.853], [5.405, 4.219, 6.216], [4.941, 5.86, 9.971], [1.073, 3.748, 7.406], [0.381, 2.865, 8.56], [3.674, 9.359, 5.371], [9.919, 4.366, 10.63], [3.021, 3.514, 5.543], [8.139, 0.787, 11.299], [0.8, 4.905, 5.082], [5.735, 4.23, 12.385], [4.985, 5.152, 13.486], [3.337, 2.722, 12.864], [0.868, 6.426, 5.65], [5.874, 4.997, 10.945], [1.425, 3.586, 5.831], [3.498, 0.993, 8.172], [4.831, 1.484, 5.476], [4.603, 10.494, 7.542], [6.236, 9.711, 10.797], [6.742, 6.724, 6.459], [9.913, 8.779, 6.391], [4.023, 2.496, 7.774], [3.102, 0.639, 9.712], [0.871, 5.022, 10.688], [7.845, -0.042, 16.314], [6.02, 7.999, 15.004], [6.857, 8.356, 6.703], [3.378, 5.58, 10.286], [1.93, 6.935, 12.148], [9.651, 3.704, 9.19], [7.813, 7.748, 10.26], [1.055, 6.288, 7.268], [1.963, 6.185, 10.711], [7.35, 3.186, 17.31], [1.317, 7.613, 8.158], [8.546, 6.992, 11.475], [0.813, 2.128, 5.428], [4.437, 5.58, 16.149], [2.126, 0.716, 7.32], [0.468, 0.555, 10.944], [3.611, 2.263, 14.429], [6.137, 9.443, 5.707], [5.994, 0.653, 13.101], [1.47, 7.347, 9.707], [1.91, 1.295, 10.619], [0.035, 6.226, 13.858], [7.63, 6.74, 12.829], [5.452, 5.758, 6.829], [6.961, -0.061, 12.074], [3.242, 7.932, 6.038], [4.287, 6.706, 6.222], [5.176, 7.438, 10.238], [4.372, 2.923, 6.231], [5.309, 5.519, 8.436], [9.972, 6.647, 15.356], [7.175, 3.736, 12.88], [2.031, 4.241, 15.724], [3.222, 5.23, 14.43], [2.448, 2.587, 21.865], [4.199, 4.002, 22.351], [4.379, 5.175, 18.386], [9.244, 2.494, 19.769], [4.198, 9.249, 22.365], [5.953, 5.114, 22.071], [5.988, 7.822, 19.701], [9.447, 2.584, 21.869], [0.698, 3.999, 22.351], [2.435, 7.361, 19.803], [0.706, 3.327, 19.95], [2.448, -0.138, 22.069], [9.282, 7.597, 19.808], [4.197, 7.875, 23.836], [0.664, -0.615, 18.439], [7.695, 2.626, 23.824], [3.958, -0.334, 18.416], [9.643, 1.436, 13.544], [9.449, 1.333, 23.453], [2.448, 7.835, 21.881], [4.195, 2.63, 23.822], [0.7, 9.247, 22.365], [1.262, 9.677, 16.403], [7.627, 6.615, 19.592], [4.178, 8.995, 20.234], [2.508, 2.303, 16.185], [0.62, 9.024, 20.26], [7.7, 3.999, 22.354], [0.698, 5.433, 23.882], [7.708, 9.079, 20.215], [4.199, 0.19, 23.881], [5.946, 2.589, 21.867], [5.946, 7.837, 21.881], [7.627, 1.197, 20.039], [7.688, 3.718, 20.308], [0.699, 0.189, 23.883], [0.701, 2.628, 23.822], [3.738, 8.613, 16.348], [2.449, 6.58, 23.46], [4.277, 3.799, 20.147], [7.704, 5.433, 23.885], [9.448, -0.144, 22.074], [5.951, -0.138, 22.071], [8.833, 3.43, 17.953], [4.421, 1.264, 19.64], [5.916, 9.513, 18.327], [9.362, 8.835, 18.158], [9.45, 5.112, 22.067], [9.447, 7.833, 21.88], [4.199, 5.434, 23.88], [6.059, 2.519, 19.764], [7.697, 9.247, 22.367], [5.949, 1.337, 23.452], [0.459, 6.474, 19.564], [2.667, 2.452, 19.738], [9.742, 0.852, 18.645], [2.464, 4.073, 12.95], [2.45, 1.338, 23.45], [4.366, 6.445, 19.983], [2.447, 5.114, 22.066], [2.598, 6.031, 18.246], [3.992, 0.918, 16.772], [7.822, -0.144, 18.414], [7.699, 0.188, 23.886], [9.45, 6.58, 23.46], [0.699, 7.875, 23.836], [5.95, 6.582, 23.462], [0.675, 1.799, 16.056], [7.694, 7.874, 23.838], [6.125, 4.003, 18.084], [7.811, 9.406, 13.124], [7.466, 7.965, 14.059], [2.421, 8.762, 18.449], [2.906, 3.392, 17.974], [4.917, 7.288, 16.21], [9.852, -0.066, 15.235], [8.87, 7.85, 15.141], [9.384, 5.31, 15.976], [9.674, 1.381, 11.815], [8.851, 5.484, 11.01], [5.888, 0.987, 15.345], [7.305, 3.079, 15.71], [9.838, 3.159, 11.715], [2.013, 8.272, 15.617], [4.732, 2.964, 12.093], [0.727, 7.101, 16.29], [2.85, 7.129, 14.573], [5.531, 6.959, 17.829], [2.064, 0.827, 18.777], [8.944, 3.758, 14.112], [9.917, 7.782, 11.896], [0.67, 4.851, 17.725]]}, "run_times": ["melt and quench of 2 cells with the learned potential PET-MAD, 64 runs (166 atoms): 2,904 to 7,029 s each on 4 vCPUs (AMD EPYC, Intel Xeon).", "r²SCAN relaxation, 128 runs (166 atoms): 100 to 1,535 s each on 16 vCPUs (AMD EPYC, Intel Xeon).", "HSE06 single point, 4 runs (166 atoms): 404 to 807 s each on 16 vCPUs (AMD EPYC, Intel Xeon)."]}